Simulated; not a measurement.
{"formula": "TlF", "space_group": "Pbcm", "property": "electronic permittivity and Born charges", "method": {"name": "HSE06 perturbation theory, with the ions held, on the structure from r²SCAN+rVV10", "program": "dft", "known_error": "In our tests of HSE06 on 19 crystals without moments, the electronic permittivity was typically 2% from the measured one, and at worst 35% too low."}, "notes": ["The indices and the reflectance, at normal incidence, hold well below the gap and above the vibrations, and the polarisability is by Clausius and Mossotti's relation. A single permittivity is a mean over directions, and the single index and the reflectance follow from the mean electronic permittivity. The principal indices are listed lowest first, and the birefringence is their spread.", "Tensors have x along a and y in the plane of a and b, and a Born tensor is that of the atom at its site's listed position, with a row for each direction of the field.", "The structure's stability wasn't tested in HSE06.", "The values leave out spin–orbit coupling.", "The remaining notes are on the crystal's structure and ground state.", "Without spin–orbit coupling, the gap in r²SCAN+rVV10 of a halide of Tl or Pb is typically about 10% too narrow.", "With spin–orbit coupling a gap in r²SCAN+rVV10 is usually too narrow, so it needn't be nearer the real one than the gap without."], "values": {"electronic_permittivity": 4.31, "refractive_index": 2.08, "principal_refractive_indices": [2.046, 2.078, 2.105], "birefringence": 0.059, "reflectance_below_the_gap": 0.122, "electronic_polarisability_Å3_per_formula_unit": 5.12, "electronic_permittivity_tensor": [[4.19, 0, 0], [0, 4.32, 0], [0, 0, 4.43]], "born_charges_e": [{"site": "Tl", "mean": 1.88, "tensor": [[2.08, -0.23, 0], [-0.17, 1.75, 0], [0, 0, 1.81]]}, {"site": "F", "mean": -1.88, "tensor": [[-2.08, 0.23, 0], [0.26, -1.75, 0], [0, 0, -1.81]]}]}, "measured": ["Measured: refractive index 2.055 (at 589 nm)."], "structure": {"cell": {"a": 6.051, "b": 5.384, "c": 5.022}, "sites": [["Tl", "4d", 0.2384, 0.0132, 0.25], ["F", "4d", 0.3637, 0.5689, 0.25]], "relaxed_in": "r²SCAN+rVV10", "starting_structure": "a measured one from the Crystallography Open Database"}, "ground_state": {"method": "r²SCAN+rVV10", "program": "dft", "energy_above_hull_meV_per_atom": 0, "magnetic_order": "none"}, "notes_on_the_results": {"notes": ["Light that passes straight through the layers has indices of 2.078 and 2.105, which differ by 0.027.", "The remaining notes are on the crystal's structure and ground state.", "Its volume ends 6% smaller than in the measured structure from which it began. The calculation leaves out thermal and zero-point expansion."]}, "run_times": {"this_property": ["HSE06 single point (8 atoms, 3×3×3 k-mesh): 9 s on 16 vCPUs (AMD EPYC).", "HSE06 DFPT permittivity and Born charges with their ground state (8 atoms, 3×3×3 k-mesh, further k-points of its own for the field's response): 27 s on 16 vCPUs (AMD EPYC).", "Together these used 9.6 vCPU-minutes."]}}